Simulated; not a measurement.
{"formula": "Y5AgAu4", "space_group": "P4/mmm", "property": "electric field gradients and quadrupole couplings", "method": {"name": "r²SCAN", "program": "dft", "known_error": "In our tests on 74 crystals, 83 quadrupole couplings of various elements lay typically 10% from the measured ones, and within 25% four times in five, though small ones can be far off."}, "notes": ["Spin–orbit coupling is left out, which can move the gradients at and beside Au. In our tests it moved some heavy elements' by next to nothing, and Bi's in Bi₂Se₃ by over half."], "caution": "Some of these results are doubtful; see the notes after them.", "values": {"sites": null}, "structure": {"cell": {"a": 3.597, "c": 17.937}, "sites": [["Y", "1a", 0, 0, 0], ["Y", "2g", 0, 0, 0.1986], ["Y", "2g", 0, 0, 0.3968], ["Ag", "1d", 0.5, 0.5, 0.5], ["Au", "2h", 0.5, 0.5, 0.0999], ["Au", "2h", 0.5, 0.5, 0.3005]], "relaxed_in": "r²SCAN", "starting_structure": "a calculated one from the Alexandria database"}, "ground_state": {"method": "r²SCAN", "program": "dft", "energy_above_hull_meV_per_atom": 29, "magnetic_order": "none"}, "notes_on_the_results": {"notes": ["The gradients are for atoms at rest. Vzz is the tensor's principal value of largest size, in 10²¹ V/m², and η its asymmetry. C_Q is the size of eQVzz/h, for ¹⁹⁷Au, which has spin 3/2 and Q = +547 mb (Stone, IAEA, INDC(NDS)-0833, 2021). A site's number counts its element's sites in the structure's order. None is given as a value, since a gradient at Au didn't settle.", "The gradient at Au1 didn't settle, since its Vzz of about +0.66 changes by 0.49 on a coarser mesh of k-points.", "At Au2, Vzz = −2.38 along c and η = 0, so ¹⁹⁷Au has C_Q = 31.5 MHz and its NQR line at 15.8 MHz. A coarser mesh of k-points changes it by 16%.", "By Löwdin's projections, Au2's d orbitals hold 9.60 electrons, and dxy + dx²−y² − (dxz + dyz)/2 − dz² is 0.00, with z along the axis of Vzz. These counts move charge from anions to cations, so they compare only between sites with like neighbours, and to about 0.03 electron. A positive imbalance makes Vzz more positive, but uneven p orbitals, which aren't counted, often outweigh it.", "Vzz at other sites: Y1 +0.15, Y2 +0.30, Y3 −0.17, Ag +1.69.", "At another element's site that isn't called unsure, a coarser mesh of k-points may change the gradient by up to a quarter, or by 0.04 × 10²¹ V/m² where it is small."]}, "run_times": {"this_property": ["r²SCAN single point with electric field gradients (10 atoms, 1,734 k-points, 800 eV cutoff): 50 s on 16 vCPUs (AMD EPYC).", "r²SCAN single point with electric field gradients (10 atoms, 800 k-points, 800 eV cutoff): 1.9 min on 4 vCPUs (AMD EPYC).", "r²SCAN single point (10 atoms, 392 k-points): 36 s on 4 vCPUs (AMD EPYC).", "Together these used 23 vCPU-minutes."]}}